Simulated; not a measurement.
{"formula": "Tm2Si2O7", "space_group": "P-1", "property": "orbital make-up of the electronic states", "method": {"name": "r²SCAN, with Löwdin's projections of the states", "program": "our DFT code", "known_error": "In our tests on 61 crystals, our DFT code and VASP agreed within 0.05 eV on a centre and 1 point on a share nine times in ten, but another choice of orbitals often changes a share by 10 to 60% of itself, and typically moves a centre by 0.1 eV, or by 0.3 for an early metal's d and 0.7 for a metal's p."}, "notes": ["Our DFT code projects the states on free atoms' orbitals, made orthogonal by Löwdin's method, and our own script averages over energy, so counts and shares are approximate.", "A shell's centre is the mean energy of the middle 80% of its filled states, over all its element's atoms, and its marks are the means around their 10% and 90% points. Its count includes its share of the bonds, so a formally empty shell has one too.", "What a shell has below the lowest energy that is counted, as in the 2s bands of N, O and F, is left out, so its count can be short.", "Energies are from the valence-band top, and states are counted down to −12 eV. A shell may have gaps between its marks, so its centre is a mean and needn't be a level. Weight in a distant band can pull a mark far out, and the centre too.", "The shares of the highest filled and the lowest empty state are means over any states that are degenerate with them. Those within 0.3 eV can differ, since a flatter band nearby can outweigh that state.", "The d shell of Tm is wide enough to take in part of the neighbours' states, so its weight in the filled states can be too high.", "The remaining notes are on the crystal's structure and ground state.", "A real form can lie above another if it is made at high pressure or temperature. DFT can also misrank two forms, as r²SCAN puts rutile above anatase, and hcp Co above bcc.", "Tm is calculated as trivalent, with its 4f electrons held in the core, so their moment and levels are left out. Its PAW file is pslibrary's, regenerated with an added f projector that was set by agreement with VASP.", "Tm's empty 4f level may really lie below the conduction band, and narrow the gap.", "The gap in r²SCAN is usually too narrow, unless a real 4f level lies inside it."], "caution": "Some of these results are doubtful; see the notes after them.", "values": {"filled_shells": {"Tm 5d": {"electrons_per_atom": 1.1, "centre_eV": -3.3, "lower_mark_eV": -5.5, "upper_mark_eV": -1.3}, "Si 3p": {"electrons_per_atom": 0.9, "centre_eV": -4.41, "lower_mark_eV": -6.2, "upper_mark_eV": -2.3}, "O 2p": {"electrons_per_atom": 5.1, "centre_eV": -2.76, "lower_mark_eV": -5.5, "upper_mark_eV": -0.8}}, "shares_within_0.3_eV_of_the_valence_band_top_percent": {"O 2p": 95, "Tm 5d": 2, "Si 3p": 1, "the rest": 2}, "shares_within_0.3_eV_of_the_conduction_band_bottom_percent": {"Tm 5d": 22, "O 2p": 5, "Si 3p": 2, "the rest": 71}, "shares_of_the_highest_filled_state_percent": {"O 2p": 97, "Tm 5d": 1, "the rest": 2}, "shares_of_the_lowest_empty_state_percent": {"Tm 5d": 17, "O 2p": 3, "Si 3p": 1, "the rest": 79}}, "structure": {"cell": {"a": 6.525, "b": 6.55, "c": 11.901, "alpha": 94.32, "beta": 91.5, "gamma": 92.24}, "sites": [["Tm", "2i", 0.0481, 0.327, 0.114], ["Tm", "2i", 0.1168, 0.0901, 0.3558], ["Tm", "2i", 0.3225, 0.827, 0.1113], ["Tm", "2i", 0.3705, 0.2113, 0.6344], ["Si", "2i", 0.1417, 0.6247, 0.377], ["Si", "2i", 0.1576, 0.1484, 0.8856], ["Si", "2i", 0.3785, 0.7217, 0.5941], ["Si", "2i", 0.4878, 0.6637, 0.8255], ["O", "2i", -0.0015, 0.6651, 0.0818], ["O", "2i", 0.0017, 0.9839, 0.8145], ["O", "2i", 0.0408, 0.2272, 0.5812], ["O", "2i", 0.0722, 0.4123, 0.3075], ["O", "2i", 0.2259, 0.9012, 0.6239], ["O", "2i", 0.2297, 0.0827, 0.0074], ["O", "2i", 0.2834, 0.5715, 0.4873], ["O", "2i", 0.2882, 0.7837, 0.3105], ["O", "2i", 0.2984, 0.705, 0.9068], ["O", "2i", 0.3539, 0.2095, 0.8154], ["O", "2i", 0.3509, 0.4884, 0.1238], ["O", "2i", 0.3848, 0.1362, 0.2139], ["O", "2i", 0.402, 0.5604, 0.6938], ["O", "2i", 0.4116, 0.1725, 0.4485]], "relaxed_in": "r²SCAN", "starting_structure": "a measured one from the Crystallography Open Database"}, "ground_state": {"method": "r²SCAN", "program": "our DFT code", "energy_above_hull_meV_per_atom": 22, "magnetic_order_without_4f_moments": "none"}, "notes_on_the_results": {"notes": ["The rest of the states lies in shells that aren't named, such as most elements' outer s, or in no orbital, as between the atoms. At the conduction-band bottom it is so large that the named shells are a poor description. Most metals' empty p shells aren't projected on, so their neighbours' counts and shares take in part of that weight.", "The remaining notes are on the crystal's structure and ground state.", "The crystal lies 22 meV per atom above another structure of this formula, a measured one (COD 2239660) in space group C2/m."]}, "run_times": {"this_property": ["Our DFT code, r²SCAN single point with density of states (44 atoms, 48 k-points, 405-point k-mesh for the density of states): 6.7 min on 16 vCPUs (Intel Xeon)."]}}